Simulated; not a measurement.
{"fragment": "RhH(PF3)2", "formula": "RhP2HF6", "face": "Rh(111)", "about": "Part of a network of reactions for the thermal atomic layer deposition of Rh on itself. The slab was cut from the crystal at rev-vdW-DF2's lattice (a = 3.811 Å), and is 6.6 Å thick, with its lowest 50% of atoms held. In rev-vdW-DF2's tests of this slab with Cl, CO and an adatom, a finer k-mesh than the energies' moved an energy of adsorption by up to 0.01 eV (0.6%), a wider cell (where the site was the same) by 0.04 eV (2.1%), and more held layers by 0.06 eV (3.0%), where the percentages are of those energies' mean size. The clean slab has no moment in rev-vdW-DF2, but r²SCAN+rVV10 has a magnetic state that is 3 meV an atom lower, which isn't used.", "method": "Plane-wave PAW DFT. rev-vdW-DF2 made the structures and vibrations, from starts that learned potentials proposed, and r²SCAN+rVV10, optB88-vdW and RPBE are single points on those structures. optB88-vdW is close kin to rev-vdW-DF2, so their agreement shows little, and RPBE has no dispersion, so it binds large fragments too weakly. A star marks what is adsorbed. Each fragment is alone in its cell on a clean face, where a film that grows is crowded and rough. Energies are electronic, with no zero-point energy unless they say so. The slab is Rh64, with its lowest 32 atoms held, in a cell of 1.01 nm² by 25 Å, with a dipole correction. Its k-mesh is 2×2 shifted for structures and 3×3 shifted for energies, which are extrapolated from a Gaussian smearing of 0.2 eV. Each energy had a search for lower electronic states. rev-vdW-DF2's also tested for a magnet, and the other methods have spin only where it found one. Free molecules and solids were relaxed in rev-vdW-DF2 too, in cells and meshes of their own, and each method has one cutoff for them and the slab. Atoms count as bonded within 1.22 times the sum of their covalent radii plus 0.1 Å, and hollows of different stacking aren't told apart. Wavenumbers are with the slab held still, so by the reduced mass the stretch of a bond to one of its atoms is too low, by up to about half where that atom is much the lighter.", "search": "The learned potential PET-MAD relaxed 112 starts, which were made by docking it at random sites. It then tried 96 changes to the lowest. Another learned potential relaxed 144 more starts. DFT relaxed 6 of the proposed structures.", "known_errors": ["Against 9 binding energies of H, O and small molecules on Ru, Rh and Ir, derived from measurements, the mean absolute error was 0.33 eV (29% of the mean size) in rev-vdW-DF2, 0.49 (43%) in r²SCAN+rVV10, 0.33 (29%) in optB88-vdW and 0.29 (25%) in RPBE. In rev-vdW-DF2, all of them were too strong. RPBE's error is mostly that of NH₃ and two alkanes, which it binds too weakly or not at all. In rev-vdW-DF2, 7 differences between them of over 0.2 eV (0.61 on average) were 25% off, and 100% had the right sign. So rev-vdW-DF2 missed our pass mark (0.2 eV and 25%, with differences under 50% off and 85% right in sign). Trends between faces are barely tested. No measured case had a halogen, a precursor or a large ligand, or was on Mo or a compound.", "In all 26 whole reactions that were checked against tabulated enthalpies (of metal halides, carbonyls and RuO₄), all four methods put the way from the gaseous precursor to the film too far uphill, by a mean 1.6 to 1.9 eV a molecule (47% to 57% of the mean size). Their spread doesn't show this error, and how it's shared among the steps is unknown.", "A random 75 early fragments were searched again, about three times as hard and from another seed. In rev-vdW-DF2 that found a state over 0.1 eV lower (3% of a mean formation energy) in 6 of them, by at most 0.8 eV. The larger ones among them had had about 50 to 65 starts on PET-MAD, where later ones have 112."], "first_starts_that_became_something_else_on_PET-MAD": {"Rh(PF3)2* + H*": 38, "RhH(PF3)* + PF3*": 8, "RhH(PF2)(PF3)* + F*": 6, "RhH(PF2)F(PF3)*": 6, "others": 15}, "formation_energy_eV": {"reaction": "Rh(solid) + 6 HF(g) + 2 PH3(g) → RhH(PF3)2* + 5.5 H2(g)", "rev-vdW-DF2": -5.32, "r²SCAN+rVV10": -6.25, "optB88-vdW": -5.66, "RPBE": -3.4, "range": "2.85 eV, 55% of their mean size (0.93 eV without RPBE)", "signs": "agree"}, "in_rev-vdW-DF2": {"bonded": "Rh to 3 Rh; P to 1 Rh; H to 1 Rh", "bonds_to_the_slab_Å": {"Rh1–Rh(s)": [2.61, 2.62, 2.67], "P7–Rh(s)": [2.12], "H10–Rh(s)": [1.8]}, "own_bonds_Å": {"Rh1–P3": 2.16, "F2–P3": 1.58, "P3–F4": 1.58, "P3–F5": 1.58, "F6–P7": 1.62, "P7–F8": 1.58, "P7–F9": 1.58, "Rh1–H10": 1.66}, "bader_charge_e": 0.07, "bader_charges_e": {"Rh1": 0.1, "F2": -0.79, "P3": 2.44, "F4": -0.8, "F5": -0.79, "F6": -0.8, "P7": 2.39, "F8": -0.8, "F9": -0.8}, "work_function_eV": {"clean": 5.43, "with_it": 5.43}, "d_band_centre_of_the_bonded_atoms_when_clean_eV": -1.77, "largest_move_of_a_slab_atom_Å": 0.21, "wavenumbers_cm-1": "24 25 28 37 45 58 72 103 129 182 183 185 196 214 255 337 340 343 347 425 487 495 689 796 810 814 823 832 1031 1472", "poses_and_their_eV_above_it_on_the_structures_mesh": [["Rh to 3 Rh; P to 1 Rh; H to 1 Rh", 0.0], ["Rh to 3 Rh; H to 3 Rh", 0.1]], "structure_Å": "Rh1 0.00 0.00 2.14; F2 1.47 -0.67 4.99; P3 1.28 -1.11 3.48; F4 2.81 -1.27 3.12; F5 0.95 -2.63 3.74; F6 -2.12 -0.70 3.26; P7 -2.94 -1.73 2.30; F8 -2.51 -3.03 3.08; F9 -4.33 -1.51 3.01; H10 1.27 1.01 1.82; Rh(s) 0.07 -1.54 0.04; Rh(s) -1.30 0.82 0.02; Rh(s) 1.42 0.80 0.04; Rh(s) -2.66 -1.54 0.21"}, "notes_on_the_results": {"doubts": ["It has a ligand that touches its Rh only by another atom than the usual P, which is 3.41 Å away."]}, "run_times": ["a search for a fragment's poses with the learned potential PET-MAD (74 atoms): 1,118 s on 16 vCPUs (AMD EPYC).", "relaxations with a learned potential, and not DFT (74 atoms): 40 s on one shared H100.", "rev-vdW-DF2 relaxation of a slab, 7 runs (64 to 74 atoms): 27 to 246 s each on 16 vCPUs (AMD EPYC).", "rev-vdW-DF2 single point on a slab, with a search for lower electronic states, 4 runs (64 to 74 atoms): 18 to 535 s each on 16 vCPUs (AMD EPYC).", "r²SCAN+rVV10 single point on a slab, with a search for lower electronic states, 2 runs (64 to 74 atoms): 101 to 209 s each on 16 vCPUs (AMD EPYC).", "optB88-vdW single point on a slab, with a search for lower electronic states, 2 runs (64 to 74 atoms): 36 to 40 s each on 16 vCPUs (AMD EPYC).", "RPBE single point on a slab, with a search for lower electronic states, 2 runs (64 to 74 atoms): 29 to 131 s each on 16 vCPUs (AMD EPYC, Intel Xeon).", "rev-vdW-DF2 force constants of an adsorbate by finite differences in the DFT code, 2 runs (74 atoms): 534 to 541 s each on 16 vCPUs (AMD EPYC)."]}